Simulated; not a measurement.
{"pair": "Zn–Os", "atomic_numbers": [30, 76], "series": ["Short-range repulsion between Zn and another atom", "Short-range repulsion between Os and another atom"], "about": "The energy of two neutral atoms as they're pushed together, over that of the separate atoms in the same method. It sets how an ion scatters and slows in plasma etching, sputtering and implantation. Each value is that of the lowest electronic state found with the nuclei at rest. A real collision can be too fast to stay in that state, and can eject electrons, and in a solid the neighbours change the last few eV.", "method": "All-electron calculations in PySCF, spin-unrestricted, with scalar relativity (spin-free X2C), Gaussian nuclei, density fitting and no spin–orbit coupling. The basis is Dyall's uncontracted all-electron triple-zeta one, to which we added even-tempered diffuse functions, and d and f functions in its gaps. It has no counterpoise correction. Of the functionals, r²SCAN is the main one, and only ωB97M-V has a term for dispersion.", "search": "At each distance r²SCAN searched the spins and the numbers of filled σ, π, δ and φ orbitals, in the like double-zeta basis, with real orbitals and the symmetry C2v. It moved one electron at a time, tried the neighbouring distances' configurations and orbitals, and tried opposite spins on the two atoms. The other methods ranked up to twelve of its configurations within 2 eV of its lowest, in that basis. Its own lowest few and each of theirs were then run in the triple-zeta basis, where each method gives its lowest. They all start from r²SCAN's orbitals, so they can miss a state that it puts higher or lacks, as where Hartree–Fock would part the two spins further, or slide into another of the same symmetry. No solution's stability was tested, so one may be a saddle point, and too high. For each free atom, up to eight within 2 eV were run in every method. A d-block atom was also run from every high-spin filling of its s and d orbitals, and of their hybrids. Under about 100 eV, Hartree–Fock then made a like search of its own for the pair, and gives the lower of its two results. MP2 and CCSD(T) weren't run on that search's states.", "correlated_methods": "CCSD(T) is unrestricted MP2 in the triple-zeta basis, plus the difference between CCSD(T) and MP2 in the double-zeta one, without its highest empty orbitals. For the pair it's the lowest over the configurations that are lowest in r²SCAN, ωB97M-V or MP2. A run with an amplitude over 0.6 has broken down, and isn't counted, for the pair or for an atom. CCSD(T) also needs the same Hartree–Fock determinant in both bases. So under 100 eV it isn't given where a jump in the difference between their MP2 correlation energies suggests otherwise, as at about 0.2% of points. MP2 and CCSD(T) correlate the outer 20 of the 106 electrons, and are given only at distances where a gap still lies between those and the rest. In MP2 tests of four heavy pairs that freeze shallow shells, that raised the repulsion by up to 4% at 20 to 110 eV, and by up to 16% at a few eV.", "formulas": "ZBL, Kr–C and Molière aren't calculations of this pair. They're the general screened Coulomb formulas that simulators of sputtering and implantation use, with the last two on Firsov's screening length, as in SDTrimSP's manual (Mutzke et al., report IPP 2019-02).", "numerical_checks": "A sample of 89 pairs was searched again, about twice as widely. Atoms with open d shells are the hardest to search, and there is one such atom in 39 of those pairs, and two in 14. Of the sample's 1845 distances, the second search was over 0.05 eV lower at 5 (at worst by 0.08 eV, for Mg–La at 2.2 Å, or 4% of its energy of 2.11 eV), and the first at 4 (at worst by 0.12 eV, for Br–Zr at 2 Å, or 7.1% of its energy of -1.67 eV). At 24 test geometries of 12 pairs, a much finer grid, exact integrals on the same density, and dropping fewer nearly dependent functions each moved r²SCAN's repulsion by at most 0.004 eV, and at most 0.7%.", "lab_check": "This sort of pair hasn't been checked against measurements, which we have only for pairs of noble gases. Pairs of noble gases missed our check against 26 curves of 14 pairs, which were fitted to the scattering of fast beams between 1954 and 1974, and mostly come from one review (Leonas, Sov. Phys. Usp. 15, 266 (1973)). At the middles of those curves, from 0.4 to 78 eV, r²SCAN's closest approach is off by a mean 5.4% (the mark was 5%, the signed mean is +3.7% and the worst 13%), CCSD(T)'s by 5.4% and the ZBL formula's by 9.7%. In its changes between pairs, of a mean 0.61 Å, r²SCAN is off by 21% (the mark was a third), with the right sign in 219 of the 222 over 0.1 Å.", "doubts": ["All the methods lack spin–orbit coupling, which is strong in Os. In rough tests of six pairs with W, Pt, Pb or Bi (smeared r²SCAN without spin, in the double-zeta basis), it raised the repulsion by 8 to 48% at 2 to 5 eV, and moved it by up to 5% near 35 eV, and by at most 0.6% over 200 eV. So the last few eV are probably too low, and the free atom's spin needn't be the real one's."], "free_atoms_in_r²SCAN": {"Zn": {"spin": 0, "highest_filled_level_eV": -6.22}, "Os": {"spin": 4, "highest_filled_level_eV": -5.02}}, "energies_eV": [{"distance_Å": 0.35, "r²SCAN": 7954.9, "LDA": 7938.1, "PBE0": 7950.1, "ωB97M-V": 7954.2, "Hartree–Fock": 7954.5, "ZBL": 8815.3, "Kr–C": 8040.7, "Molière": 9093.1}, {"distance_Å": 0.4, "r²SCAN": 5384.5, "LDA": 5371.5, "PBE0": 5381.3, "ωB97M-V": 5384.6, "Hartree–Fock": 5384.2, "ZBL": 6083.4, "Kr–C": 5505.0, "Molière": 6510.7}, {"distance_Å": 0.45, "r²SCAN": 3777.5, "LDA": 3766.8, "PBE0": 3775.2, "ωB97M-V": 3778.1, "Hartree–Fock": 3778.1, "ZBL": 4316.5, "Kr–C": 3870.1, "Molière": 4761.6}, {"distance_Å": 0.5, "r²SCAN": 2715.4, "LDA": 2706.5, "PBE0": 2714.0, "ωB97M-V": 2716.6, "Hartree–Fock": 2717.6, "ZBL": 3132.6, "Kr–C": 2781.2, "Molière": 3537.1}, {"distance_Å": 0.6, "r²SCAN": 1435.1, "LDA": 1428.8, "PBE0": 1434.6, "ωB97M-V": 1436.6, "Hartree–Fock": 1437.8, "ZBL": 1738.8, "Kr–C": 1513.4, "Molière": 2017.3}, {"distance_Å": 0.7, "r²SCAN": 779.2, "LDA": 774.9, "PBE0": 779.1, "ωB97M-V": 780.5, "Hartree–Fock": 780.8, "ZBL": 1017.4, "Kr–C": 868.5, "Molière": 1186.5}, {"distance_Å": 0.8, "r²SCAN": 446.1, "LDA": 442.7, "PBE0": 446.2, "ωB97M-V": 447.3, "Hartree–Fock": 448.1, "ZBL": 619.0, "Kr–C": 517.9, "Molière": 712.9}, {"distance_Å": 0.9, "r²SCAN": 266.8, "LDA": 263.7, "PBE0": 267.1, "ωB97M-V": 267.9, "Hartree–Fock": 270.0, "MP2": 269.1, "CCSD(T)": 269.6, "ZBL": 388.5, "Kr–C": 317.6, "Molière": 435.3}, {"distance_Å": 1.0, "r²SCAN": 163.8, "LDA": 160.9, "PBE0": 164.2, "ωB97M-V": 164.9, "Hartree–Fock": 168.0, "MP2": 165.1, "CCSD(T)": 166.1, "ZBL": 250.2, "Kr–C": 198.8, "Molière": 269.2}, {"distance_Å": 1.1, "r²SCAN": 102.1, "LDA": 99.4, "PBE0": 102.6, "ωB97M-V": 103.2, "Hartree–Fock": 106.9, "MP2": 102.7, "CCSD(T)": 103.8, "ZBL": 164.8, "Kr–C": 126.4, "Molière": 168.1}, {"distance_Å": 1.2, "r²SCAN": 64.41, "LDA": 61.97, "PBE0": 64.96, "ωB97M-V": 65.47, "Hartree–Fock": 69.39, "MP2": 64.63, "CCSD(T)": 65.81, "ZBL": 110.8, "Kr–C": 81.29, "Molière": 105.9}, {"distance_Å": 1.3, "r²SCAN": 41.23, "LDA": 38.99, "PBE0": 41.78, "ωB97M-V": 42.22, "Hartree–Fock": 46.17, "MP2": 41.32, "CCSD(T)": 42.37, "ZBL": 75.83, "Kr–C": 52.78, "Molière": 67.13}, {"distance_Å": 1.4, "r²SCAN": 26.49, "LDA": 24.72, "PBE0": 27.31, "ωB97M-V": 27.7, "Hartree–Fock": 31.33, "MP2": 26.86, "CCSD(T)": 27.72, "ZBL": 52.78, "Kr–C": 34.52, "Molière": 42.83}, {"distance_Å": 1.5, "r²SCAN": 16.74, "LDA": 15.36, "PBE0": 17.49, "ωB97M-V": 18.05, "Hartree–Fock": 21.0, "MP2": 17.37, "CCSD(T)": 18.04, "ZBL": 37.3, "Kr–C": 22.71, "Molière": 27.46}, {"distance_Å": 1.6, "r²SCAN": 10.43, "LDA": 9.181, "PBE0": 11.08, "ωB97M-V": 11.62, "Hartree–Fock": 13.95, "MP2": 10.92, "CCSD(T)": 11.54, "ZBL": 26.72, "Kr–C": 15.02, "Molière": 17.69}, {"distance_Å": 1.8, "r²SCAN": 3.503, "LDA": 2.708, "PBE0": 4.104, "ωB97M-V": 4.716, "Hartree–Fock": 6.087, "MP2": 4.065, "CCSD(T)": 4.551, "ZBL": 14.22, "Kr–C": 6.652, "Molière": 7.42}, {"distance_Å": 2.0, "r²SCAN": 0.414, "LDA": 0.011, "PBE0": 0.903, "ωB97M-V": 1.51, "Hartree–Fock": 2.571, "MP2": 1.056, "CCSD(T)": 1.308, "ZBL": 7.866, "Kr–C": 2.984, "Molière": 3.152}, {"distance_Å": 2.2, "r²SCAN": -0.71, "LDA": -0.991, "PBE0": -0.314, "ωB97M-V": 0.271, "Hartree–Fock": 1.086, "MP2": -0.102, "CCSD(T)": 0.07, "ZBL": 4.484, "Kr–C": 1.353, "Molière": 1.352}, {"distance_Å": 2.4, "r²SCAN": -0.944, "LDA": -1.144, "PBE0": -0.627, "ωB97M-V": -0.151, "Hartree–Fock": 0.558, "MP2": -0.368, "CCSD(T)": -0.254, "ZBL": 2.615, "Kr–C": 0.618, "Molière": 0.585}], "closest_approach": {"about": "The turning point of a head-on collision with that energy in the centre-of-mass frame, by interpolating each method's energies.", "values": [{"energy_eV": 1, "distance_Å": {"r²SCAN": 1.943, "LDA": 1.903, "PBE0": 1.99, "ωB97M-V": 2.06, "Hartree–Fock": 2.222, "MP2": 2.006, "CCSD(T)": 2.033, "ZBL": 2.772, "Kr–C": 2.277, "Molière": 2.272}, "formulas'_errors_in_%_of_r²SCAN's_distance": {"ZBL": 42.7, "Kr–C": 17.2, "Molière": 16.9}, "of_the_methods_but_Hartree–Fock": {"spread_in_%_of_r²SCAN's_distance": 8.1, "against_ZBL": "all stop the atoms closer together"}}, {"energy_eV": 3, "distance_Å": {"r²SCAN": 1.823, "LDA": 1.786, "PBE0": 1.852, "ωB97M-V": 1.886, "Hartree–Fock": 1.964, "MP2": 1.853, "CCSD(T)": 1.875, "ZBL": 2.348, "Kr–C": 1.999, "Molière": 2.012}, "formulas'_errors_in_%_of_r²SCAN's_distance": {"ZBL": 28.8, "Kr–C": 9.6, "Molière": 10.3}, "of_the_methods_but_Hartree–Fock": {"spread_in_%_of_r²SCAN's_distance": 5.5, "against_ZBL": "all stop the atoms closer together"}}, {"energy_eV": 10, "distance_Å": {"r²SCAN": 1.608, "LDA": 1.584, "PBE0": 1.622, "ωB97M-V": 1.634, "Hartree–Fock": 1.681, "MP2": 1.619, "CCSD(T)": 1.632, "ZBL": 1.918, "Kr–C": 1.699, "Molière": 1.731}, "formulas'_errors_in_%_of_r²SCAN's_distance": {"ZBL": 19.2, "Kr–C": 5.7, "Molière": 7.6}, "of_the_methods_but_Hartree–Fock": {"spread_in_%_of_r²SCAN's_distance": 3.1, "against_ZBL": "all stop the atoms closer together"}}, {"energy_eV": 30, "distance_Å": {"r²SCAN": 1.372, "LDA": 1.358, "PBE0": 1.378, "ωB97M-V": 1.381, "Hartree–Fock": 1.411, "MP2": 1.374, "CCSD(T)": 1.381, "ZBL": 1.565, "Kr–C": 1.433, "Molière": 1.48}, "formulas'_errors_in_%_of_r²SCAN's_distance": {"ZBL": 14.1, "Kr–C": 4.5, "Molière": 7.9}, "of_the_methods_but_Hartree–Fock": {"spread_in_%_of_r²SCAN's_distance": 1.7, "against_ZBL": "all stop the atoms closer together"}}, {"energy_eV": 100, "distance_Å": {"r²SCAN": 1.104, "LDA": 1.099, "PBE0": 1.105, "ωB97M-V": 1.107, "Hartree–Fock": 1.115, "MP2": 1.106, "CCSD(T)": 1.108, "ZBL": 1.227, "Kr–C": 1.153, "Molière": 1.212}, "formulas'_errors_in_%_of_r²SCAN's_distance": {"ZBL": 11.1, "Kr–C": 4.4, "Molière": 9.8}, "of_the_methods_but_Hartree–Fock": {"spread_in_%_of_r²SCAN's_distance": 0.9, "against_ZBL": "all stop the atoms closer together"}}, {"energy_eV": 300, "distance_Å": {"r²SCAN": 0.877, "LDA": 0.875, "PBE0": 0.877, "ωB97M-V": 0.877, "Hartree–Fock": 0.879, "ZBL": 0.958, "Kr–C": 0.912, "Molière": 0.977}, "formulas'_errors_in_%_of_r²SCAN's_distance": {"ZBL": 9.3, "Kr–C": 4.0, "Molière": 11.5}, "of_the_methods_but_Hartree–Fock": {"spread_in_%_of_r²SCAN's_distance": 0.3, "against_ZBL": "all stop the atoms closer together"}}, {"energy_eV": 1000, "distance_Å": {"r²SCAN": 0.658, "LDA": 0.657, "PBE0": 0.658, "ωB97M-V": 0.658, "Hartree–Fock": 0.659, "ZBL": 0.703, "Kr–C": 0.674, "Molière": 0.733}, "formulas'_errors_in_%_of_r²SCAN's_distance": {"ZBL": 6.8, "Kr–C": 2.4, "Molière": 11.4}, "of_the_methods_but_Hartree–Fock": {"spread_in_%_of_r²SCAN's_distance": 0.2, "against_ZBL": "all stop the atoms closer together"}}, {"energy_eV": 3000, "distance_Å": {"r²SCAN": 0.4848, "LDA": 0.4843, "PBE0": 0.4847, "ωB97M-V": 0.4848, "Hartree–Fock": 0.4849, "ZBL": 0.507, "Kr–C": 0.4883, "Molière": 0.529}, "formulas'_errors_in_%_of_r²SCAN's_distance": {"ZBL": 4.6, "Kr–C": 0.7, "Molière": 9.0}, "of_the_methods_but_Hartree–Fock": {"spread_in_%_of_r²SCAN's_distance": 0.1, "against_ZBL": "all stop the atoms closer together"}}]}, "momentum_transfer_cross_section": {"about": "The classical scattering integral of 1 − cos θ over the impact area, at that energy in the centre-of-mass frame, by our own quadrature. A calculated curve counts only where it's positive, so the pair's attraction is left out. The nuclear stopping is the energy that the moving atom loses to one at rest, integrated over the impact area, and so is that area times half its loss in a head-on collision. It's for the elements' mean masses, and leaves out electronic stopping.", "values": [{"energy_eV": 100, "area_Å²": {"r²SCAN": 4.4, "LDA": 4.34, "PBE0": 4.41, "ωB97M-V": 4.41, "MP2": 4.4, "CCSD(T)": 4.42, "ZBL": 5.46, "Kr–C": 4.76, "Molière": 5.2}, "formulas'_errors_in_%_of_r²SCAN's_area": {"ZBL": 24.2, "Kr–C": 8.3, "Molière": 18.2}, "nuclear_stopping": {"Zn on Os": {"energy_in_the_laboratory_eV": 134, "eV_Å²": {"r²SCAN": 225.0, "ZBL": 279.0}}, "Os on Zn": {"energy_in_the_laboratory_eV": 391, "eV_Å²": {"r²SCAN": 655.0, "ZBL": 813.0}}}}, {"energy_eV": 300, "area_Å²": {"r²SCAN": 2.83, "LDA": 2.81, "PBE0": 2.83, "ωB97M-V": 2.83, "ZBL": 3.4, "Kr–C": 3.07, "Molière": 3.47}, "formulas'_errors_in_%_of_r²SCAN's_area": {"ZBL": 20.2, "Kr–C": 8.3, "Molière": 22.6}, "nuclear_stopping": {"Zn on Os": {"energy_in_the_laboratory_eV": 403, "eV_Å²": {"r²SCAN": 434.0, "ZBL": 522.0}}, "Os on Zn": {"energy_in_the_laboratory_eV": 1173, "eV_Å²": {"r²SCAN": 1260.0, "ZBL": 1520.0}}}}, {"energy_eV": 1000, "area_Å²": {"r²SCAN": 1.63, "LDA": 1.62, "PBE0": 1.63, "ωB97M-V": 1.63, "ZBL": 1.89, "Kr–C": 1.74, "Molière": 2.04}, "formulas'_errors_in_%_of_r²SCAN's_area": {"ZBL": 16.3, "Kr–C": 6.6, "Molière": 25.1}, "nuclear_stopping": {"Zn on Os": {"energy_in_the_laboratory_eV": 1344, "eV_Å²": {"r²SCAN": 833.0, "ZBL": 969.0}}, "Os on Zn": {"energy_in_the_laboratory_eV": 3910, "eV_Å²": {"r²SCAN": 2420.0, "ZBL": 2820.0}}}}, {"energy_eV": 3000, "area_Å²": {"r²SCAN": 0.922, "LDA": 0.921, "PBE0": 0.922, "ωB97M-V": 0.923, "ZBL": 1.02, "Kr–C": 0.946, "Molière": 1.12}, "formulas'_errors_in_%_of_r²SCAN's_area": {"ZBL": 10.9, "Kr–C": 2.6, "Molière": 21.5}, "nuclear_stopping": {"Zn on Os": {"energy_in_the_laboratory_eV": 4031, "eV_Å²": {"r²SCAN": 1420.0, "ZBL": 1570.0}}, "Os on Zn": {"energy_in_the_laboratory_eV": 11729, "eV_Å²": {"r²SCAN": 4120.0, "ZBL": 4570.0}}}}]}, "electronic_states": {"about": "In r²SCAN. The screening is the energy as a share of the bare nuclei's repulsion. The spin is the excess of electrons with one spin over those with the other, or 2S. Where S² is well over S(S + 1), the determinant mixes several spin states, and its spin needn't be the true ground state's. Other methods' spins are given where their lowest configuration's differs. A dipole is positive if the second atom's end is. The next configuration's energy is over the lowest's, and is given only where one that was run lies within 1 eV. It has to differ in its numbers of σ, π, δ or φ electrons, or of doubly filled orbitals.", "values": [{"distance_Å": 0.35, "screening": 0.0848, "electrons": "38 σ, 44 π, 20 δ, 4 φ", "spin": 0, "S²": 0.0, "highest_filled_level_eV": -5.72, "dipole_D": -0.78, "starts_tried": 4}, {"distance_Å": 0.4, "screening": 0.0656, "electrons": "38 σ, 44 π, 20 δ, 4 φ", "spin": 0, "S²": 0.0, "highest_filled_level_eV": -5.51, "dipole_D": 0.65, "starts_tried": 5}, {"distance_Å": 0.45, "screening": 0.0518, "electrons": "38 σ, 44 π, 20 δ, 4 φ", "spin": 0, "S²": 0.0, "highest_filled_level_eV": -5.46, "dipole_D": 1.81, "starts_tried": 5}, {"distance_Å": 0.5, "screening": 0.0414, "electrons": "38 σ, 44 π, 20 δ, 4 φ", "spin": 0, "S²": 0.0, "highest_filled_level_eV": -5.28, "dipole_D": 3.21, "starts_tried": 7}, {"distance_Å": 0.6, "screening": 0.0262, "electrons": "38 σ, 44 π, 20 δ, 4 φ", "spin": 0, "S²": 0.0, "highest_filled_level_eV": -5.63, "dipole_D": 4.52, "starts_tried": 8}, {"distance_Å": 0.7, "screening": 0.0166, "electrons": "38 σ, 44 π, 20 δ, 4 φ", "spin": 0, "S²": 0.0, "highest_filled_level_eV": -5.19, "dipole_D": 4.21, "next_configuration_eV": 0.9, "starts_tried": 7}, {"distance_Å": 0.8, "screening": 0.0109, "electrons": "38 σ, 44 π, 20 δ, 4 φ", "spin": 0, "S²": 0.0, "highest_filled_level_eV": -5.07, "dipole_D": 4.19, "next_configuration_eV": 0.85, "starts_tried": 11}, {"distance_Å": 0.9, "screening": 0.00731, "electrons": "38 σ, 44 π, 20 δ, 4 φ", "spin": 0, "S²": 0.0, "highest_filled_level_eV": -5.03, "dipole_D": 3.98, "next_configuration_eV": 0.86, "starts_tried": 14}, {"distance_Å": 1.0, "screening": 0.00499, "electrons": "38 σ, 44 π, 20 δ, 4 φ", "spin": 0, "S²": 0.0, "highest_filled_level_eV": -5.03, "dipole_D": 3.54, "next_configuration_eV": 0.93, "starts_tried": 14}, {"distance_Å": 1.1, "screening": 0.00342, "electrons": "38 σ, 44 π, 20 δ, 4 φ", "spin": 0, "S²": 0.0, "highest_filled_level_eV": -5.06, "dipole_D": 3.0, "starts_tried": 14}, {"distance_Å": 1.2, "screening": 0.00235, "electrons": "38 σ, 44 π, 20 δ, 4 φ", "spin": 0, "S²": 0.0, "highest_filled_level_eV": -5.1, "dipole_D": 2.45, "starts_tried": 15}, {"distance_Å": 1.3, "screening": 0.00163, "electrons": "38 σ, 44 π, 20 δ, 4 φ", "spin": 0, "S²": 0.0, "highest_filled_level_eV": -4.67, "dipole_D": 1.96, "next_configuration_eV": 0.4, "starts_tried": 18}, {"distance_Å": 1.4, "screening": 0.00113, "electrons": "39 σ, 44 π, 19 δ, 4 φ", "spin": 2, "S²": 2.02, "highest_filled_level_eV": -4.84, "dipole_D": 1.41, "spin_in_other_methods": {"LDA": 0, "PBE0": 0, "ωB97M-V": 0, "MP2": 0, "CCSD(T)": 0}, "next_configuration_eV": 0.32, "starts_tried": 15}, {"distance_Å": 1.5, "screening": 0.000765, "electrons": "39 σ, 44 π, 19 δ, 4 φ", "spin": 2, "S²": 2.02, "highest_filled_level_eV": -4.37, "dipole_D": 1.01, "spin_in_other_methods": {"Hartree–Fock": 4}, "next_configuration_eV": 0.91, "starts_tried": 15}, {"distance_Å": 1.6, "screening": 0.000508, "electrons": "39 σ, 44 π, 19 δ, 4 φ", "spin": 2, "S²": 2.02, "highest_filled_level_eV": -3.96, "dipole_D": 0.62, "spin_in_other_methods": {"Hartree–Fock": 4}, "next_configuration_eV": 0.47, "starts_tried": 21}, {"distance_Å": 1.8, "screening": 0.000192, "electrons": "40 σ, 44 π, 18 δ, 4 φ", "spin": 4, "S²": 6.05, "highest_filled_level_eV": -4.35, "dipole_D": 0.78, "spin_in_other_methods": {"LDA": 2, "ωB97M-V": 2, "MP2": 2}, "next_configuration_eV": 0.25, "starts_tried": 23}, {"distance_Å": 2.0, "screening": 2.52e-05, "electrons": "40 σ, 44 π, 18 δ, 4 φ", "spin": 4, "S²": 6.06, "highest_filled_level_eV": -4.53, "dipole_D": 0.63, "next_configuration_eV": 0.37, "starts_tried": 23}, {"distance_Å": 2.2, "screening": -4.76e-05, "electrons": "40 σ, 44 π, 18 δ, 4 φ", "spin": 4, "S²": 6.06, "highest_filled_level_eV": -4.7, "dipole_D": 0.39, "next_configuration_eV": 0.25, "starts_tried": 23}, {"distance_Å": 2.4, "screening": -6.9e-05, "electrons": "40 σ, 44 π, 18 δ, 4 φ", "spin": 4, "S²": 6.07, "highest_filled_level_eV": -4.56, "dipole_D": 0.12, "next_configuration_eV": 0.13, "starts_tried": 23}]}, "convergence_with_the_basis": [{"distance_Å": 0.5, "r²SCAN_eV": {"double_zeta": 2754.6, "triple_zeta": 2715.4, "quadruple_zeta": 2710.3}, "triple_over_quadruple_in_%": 0.2}, {"distance_Å": 0.9, "r²SCAN_eV": {"double_zeta": 271.5, "triple_zeta": 266.8, "quadruple_zeta": 265.7}, "triple_over_quadruple_in_%": 0.4}, {"distance_Å": 1.4, "r²SCAN_eV": {"double_zeta": 26.97, "triple_zeta": 26.49, "quadruple_zeta": 26.37}, "triple_over_quadruple_in_%": 0.4}, {"distance_Å": 1.8, "r²SCAN_eV": {"double_zeta": 3.549, "triple_zeta": 3.503, "quadruple_zeta": 3.489}, "triple_over_quadruple_in_%": 0.4}], "against_VASP": {"about": "How close VASP's PAW files can come. These are other runs than those above: r²SCAN without spin and with Fermi smearing of 0.3 eV, for the pair and its atoms, so that both codes treat spin and occupations alike. The values are free energies. VASP had its PBE-made files, a cubic box of 11 Å and the stated cutoff. Its error is against PySCF with all electrons, and includes those of its frozen cores, its overlapping spheres, its cutoff and its box, and that of PySCF's basis. The box's reached 3.5% in tests with Cs, at 3 eV. VASP's error is given as a percentage only where the all-electron repulsion is over 3 eV. A null is a run that didn't converge or finish, as VASP's may not where its spheres overlap far.", "values": [{"distance_Å": 1.0, "all_electrons_eV": 161.9, "VASP_eV": {"Zn and Os at 400 eV": 117.6, "Zn and Os_pv at 400 eV": 180.3, "Zn_sv_GW and Os_sv_GW at 900 eV": 206.3}, "error_in_%": {"Zn and Os at 400 eV": -27.4, "Zn and Os_pv at 400 eV": 11.4, "Zn_sv_GW and Os_sv_GW at 900 eV": 27.4}}, {"distance_Å": 1.1, "all_electrons_eV": 100.2, "VASP_eV": {"Zn and Os at 400 eV": 76.28, "Zn and Os_pv at 400 eV": 114.0, "Zn_sv_GW and Os_sv_GW at 900 eV": 120.2}, "error_in_%": {"Zn and Os at 400 eV": -23.9, "Zn and Os_pv at 400 eV": 13.7, "Zn_sv_GW and Os_sv_GW at 900 eV": 19.9}}, {"distance_Å": 1.2, "all_electrons_eV": 62.57, "VASP_eV": {"Zn and Os at 400 eV": 49.99, "Zn and Os_pv at 400 eV": 72.06, "Zn_sv_GW and Os_sv_GW at 900 eV": 70.89}, "error_in_%": {"Zn and Os at 400 eV": -20.1, "Zn and Os_pv at 400 eV": 15.2, "Zn_sv_GW and Os_sv_GW at 900 eV": 13.3}}, {"distance_Å": 1.3, "all_electrons_eV": 39.32, "VASP_eV": {"Zn and Os at 400 eV": 32.98, "Zn and Os_pv at 400 eV": 45.31, "Zn_sv_GW and Os_sv_GW at 900 eV": 42.62}, "error_in_%": {"Zn and Os at 400 eV": -16.1, "Zn and Os_pv at 400 eV": 15.2, "Zn_sv_GW and Os_sv_GW at 900 eV": 8.4}}, {"distance_Å": 1.4, "all_electrons_eV": 24.72, "VASP_eV": {"Zn and Os at 400 eV": 21.64, "Zn and Os_pv at 400 eV": 28.12, "Zn_sv_GW and Os_sv_GW at 900 eV": 26.03}, "error_in_%": {"Zn and Os at 400 eV": -12.5, "Zn and Os_pv at 400 eV": 13.8, "Zn_sv_GW and Os_sv_GW at 900 eV": 5.3}}, {"distance_Å": 1.5, "all_electrons_eV": 15.29, "VASP_eV": {"Zn and Os at 400 eV": 13.87, "Zn and Os_pv at 400 eV": 17.1, "Zn_sv_GW and Os_sv_GW at 900 eV": 15.87}, "error_in_%": {"Zn and Os at 400 eV": -9.3, "Zn and Os_pv at 400 eV": 11.8, "Zn_sv_GW and Os_sv_GW at 900 eV": 3.8}}, {"distance_Å": 1.6, "all_electrons_eV": 9.059, "VASP_eV": {"Zn and Os at 400 eV": 8.469, "Zn and Os_pv at 400 eV": 10.01, "Zn_sv_GW and Os_sv_GW at 900 eV": 9.351}, "error_in_%": {"Zn and Os at 400 eV": -6.5, "Zn and Os_pv at 400 eV": 10.5, "Zn_sv_GW and Os_sv_GW at 900 eV": 3.2}}, {"distance_Å": 1.8, "all_electrons_eV": 2.272, "VASP_eV": {"Zn and Os at 400 eV": 2.214, "Zn and Os_pv at 400 eV": 2.542, "Zn_sv_GW and Os_sv_GW at 900 eV": 2.338}}, {"distance_Å": 2.0, "all_electrons_eV": -0.452, "VASP_eV": {"Zn and Os at 400 eV": -0.43, "Zn and Os_pv at 400 eV": -0.368, "Zn_sv_GW and Os_sv_GW at 900 eV": -0.446}}, {"distance_Å": 2.2, "all_electrons_eV": -1.351, "VASP_eV": {"Zn and Os at 400 eV": -1.332, "Zn and Os_pv at 400 eV": -1.318, "Zn_sv_GW and Os_sv_GW at 900 eV": -1.351}}, {"distance_Å": 2.4, "all_electrons_eV": -1.479, "VASP_eV": {"Zn and Os at 400 eV": -1.469, "Zn and Os_pv at 400 eV": -1.461, "Zn_sv_GW and Os_sv_GW at 900 eV": -1.478}}]}, "run_times": ["a free atom's levels in PySCF, in r²SCAN and then Hartree–Fock, to choose its frozen core, 2 runs (1 atoms): 3 to 20 s each on 16 vCPUs (AMD EPYC).", "all-electron runs of a free atom in PySCF: a search of its configurations in r²SCAN, and then LDA, PBE0, ωB97M-V, Hartree–Fock, MP2 and CCSD(T), 2 runs (1 atoms): 11 to 340 s each on 16 vCPUs (AMD EPYC, Intel Xeon).", "all-electron runs of the pair at each distance in PySCF: a search of its configurations in r²SCAN, and then LDA, PBE0, ωB97M-V, Hartree–Fock, MP2 and CCSD(T) (2 atoms): 7,313 s on 32 vCPUs (Intel Xeon).", "a search of the pair's configurations, in all-electron Hartree–Fock in PySCF (2 atoms): 3,122 s on 32 vCPUs (AMD EPYC).", "all-electron runs of a free atom in PySCF, from each high-spin filling of its s and d orbitals: r²SCAN, LDA, PBE0, ωB97M-V, Hartree–Fock, MP2 and CCSD(T) (1 atoms): 631 s on 16 vCPUs (AMD EPYC).", "all-electron r²SCAN single points without spin in PySCF, of the pair and its atoms (2 atoms): 316 s on 16 vCPUs (AMD EPYC)."]}